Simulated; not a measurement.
{"formula": "ZnCoGe2O6", "space_group": "P-1", "property": "orbital make-up of the electronic states", "method": {"name": "r²SCAN+U (U = 2.3 eV on Co), with Löwdin's projections of the states", "program": "our DFT code", "known_error": "In our tests on eleven compounds of Cr to Ni, VASP's U, which acts on other orbitals than our DFT code's, gave the d states 1 to 9 points more of the valence edge, in one made the lowest empty state another band's, and moved the d states' centre up by up to 0.4 eV and the anion's p down by up to 0.6 in the five where those were compared, while another choice of orbitals often changes a share by 10 to 60% of itself."}, "notes": ["Our DFT code projects the states on free atoms' orbitals, made orthogonal by Löwdin's method, and our own script averages over energy, so counts and shares are approximate.", "A shell's centre is the mean energy of the middle 80% of its filled states, over all its element's atoms, and its marks are the means around their 10% and 90% points. Its count includes its share of the bonds, so a formally empty shell has one too.", "What a shell has below the lowest energy that is counted, as in the 2s bands of N, O and F, is left out, so its count can be short.", "In our tests against measurement (in arXiv:1505.05245 and arXiv:2007.11150), r²SCAN put the d states of Zn and Cd 1.6 to 3.2 eV too high.", "Energies are from the valence-band top, and states are counted down to −12 eV, or −17 for Zn 3d and Ge 4s. A shell may have gaps between its marks, so its centre is a mean and needn't be a level. Weight in a distant band can pull a mark far out, and the centre too.", "The U lowers the filled states of the shell that it acts on and raises the empty ones, so these figures depend on its size.", "The shares of the highest filled and the lowest empty state are means over any states that are degenerate with them. Those within 0.3 eV can differ, since a flatter band nearby can outweigh that state.", "The remaining notes are on the crystal's structure and ground state.", "In our tests on oxides, the gap in r²SCAN with a U missed measured ones by 0.5 eV on average, and was about as often too wide as too narrow.", "r²SCAN+U can choose the wrong magnetic order, or give one to a crystal that really has none.", "With a U, an order of the d orbitals can distort a crystal far more than it really does."], "caution": "Some of these results are doubtful; see the notes after them.", "values": {"filled_shells": {"Zn 3d": {"electrons_per_atom": 9.9, "centre_eV": -4.75, "lower_mark_eV": -5.8, "upper_mark_eV": -2.7}, "Co 3d": {"electrons_per_atom": 7.2, "centre_eV": -2.23, "lower_mark_eV": -5.1, "upper_mark_eV": -0.1}, "Ge 4s": {"electrons_per_atom": 0.5, "centre_eV": -8.3, "lower_mark_eV": -9.2, "upper_mark_eV": -5.2}, "Ge 4p": {"electrons_per_atom": 1.0, "centre_eV": -5.2, "lower_mark_eV": -6.9, "upper_mark_eV": -2.5}, "O 2p": {"electrons_per_atom": 5.1, "centre_eV": -3.55, "lower_mark_eV": -6.8, "upper_mark_eV": -1.2}}, "shares_within_0.3_eV_of_the_valence_band_top_percent": {"Co 3d": 70, "O 2p": 27, "Zn 3d": 1, "Ge 4p": 1, "the rest": 1}, "shares_within_0.3_eV_of_the_conduction_band_bottom_percent": {"Ge 4s": 29, "O 2p": 11, "Ge 4p": 1, "Co 3d": 1, "the rest": 57}, "shares_of_the_highest_filled_state_percent": {"Co 3d": 79, "O 2p": 19, "the rest": 1}, "shares_of_the_lowest_empty_state_percent": {"Ge 4s": 30, "O 2p": 8, "Co 3d": 1, "Ge 4p": 1, "the rest": 61}}, "structure": {"cell": {"a": 5.188, "b": 6.65, "c": 6.651, "alpha": 85.64, "beta": 81.08, "gamma": 80.69}, "sites": [["Zn", "2i", 0.2494, 0.264, 0.233], ["Co", "2i", 0.251, 0.9089, 0.5937], ["Ge", "2i", 0.2192, 0.7914, 0.1063], ["Ge", "2i", 0.2798, 0.3939, 0.707], ["O", "2i", 0.0829, 0.2928, 0.9261], ["O", "2i", 0.1114, 0.6276, 0.6393], ["O", "2i", 0.1356, 0.9724, 0.2916], ["O", "2i", 0.3643, 0.2063, 0.5279], ["O", "2i", 0.3862, 0.8597, 0.8732], ["O", "2i", 0.4184, 0.573, 0.2082]], "relaxed_in": "r²SCAN+U (U = 2.3 eV on Co)", "starting_structure": "a calculated one from the Materials Project"}, "ground_state": {"method": "r²SCAN+U", "program": "our DFT code", "energy_above_hull_meV_per_atom": 38, "magnetic_order": "antiferromagnetic"}, "notes_on_the_results": {"notes": ["The rest of the states lies in shells that aren't named, such as most elements' outer s, or in no orbital, as between the atoms. At the conduction-band bottom it is so large that the named shells are a poor description. Most metals' empty p shells aren't projected on, so their neighbours' counts and shares take in part of that weight.", "The remaining notes are on the crystal's structure and ground state.", "The crystal's structure is within 0.1 Å of space group C2/c.", "The crystal's relaxation began in space group C2/c with 20 atoms in the primitive cell, and didn't keep that symmetry.", "The electrons with a U may settle in several states, and this is the lowest that a search found in this cell."]}, "run_times": {"this_property": ["Our DFT code, r²SCAN+U single point with density of states (40 atoms, 45 k-points, 396-point k-mesh for the density of states, spin-polarised): 3.7 min on 16 vCPUs (AMD EPYC)."]}}